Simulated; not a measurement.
{"formula": "Pd2Zn3", "space_group": "R-3m", "property": "orbital make-up of the electronic states", "method": {"name": "r²SCAN, with Löwdin's projections of the states", "program": "our DFT code", "known_error": "In our tests on 61 crystals, our DFT code and VASP agreed within 0.05 eV on a centre and 1 point on a share nine times in ten, but another choice of orbitals often changes a share by 10 to 60% of itself, and typically moves a centre by 0.1 eV, or by 0.3 for an early metal's d and 0.7 for a metal's p."}, "notes": ["Our DFT code projects the states on free atoms' orbitals, made orthogonal by Löwdin's method, and our own script averages over energy, so counts and shares are approximate.", "A shell's centre is the mean energy of the middle 80% of its filled states, over all its element's atoms, and its marks are the means around their 10% and 90% points. Its count includes its share of the bonds, so a formally empty shell has one too.", "In our tests against measurement (in arXiv:1505.05245 and arXiv:2007.11150), r²SCAN put the d states of Zn and Cd 1.6 to 3.2 eV too high.", "Energies are from the Fermi level, and states are counted down to −12 eV, or −17 for Zn 3d. A shell may have gaps between its marks, so its centre is a mean and needn't be a level. Weight in a distant band can pull a mark far out, and the centre too.", "Densities of states are of both spins, and are converged to about 5%, except beside narrow peaks and in dips. Those at the Fermi level are averaged over about 0.1 eV, so beside a steep edge they take in its tail."], "caution": "Some of these results are doubtful; see the notes after them.", "values": {"filled_shells": {"Pd 4d": {"electrons_per_atom": 9.6, "centre_eV": -3.23, "lower_mark_eV": -5.4, "upper_mark_eV": -1.8}, "Zn 3d": {"electrons_per_atom": 10.0, "centre_eV": -7.51, "lower_mark_eV": -8.0, "upper_mark_eV": -6.8}}, "states_at_the_fermi_level_per_eV_per_atom": 0.18, "mean_states_per_eV_per_atom_in_ranges_from_the_fermi_level": {"−1.5 to 0 eV": 0.32, "−0.3 to 0 eV": 0.21, "0 to 0.3 eV": 0.17, "0 to 1.5 eV": 0.25}, "shares_at_the_fermi_level_percent": {"Pd 4d": 24, "Zn 3d": 2, "the rest": 74}, "states_at_the_fermi_level_per_eV_per_atom_of_its_element": {"Pd 4d": 0.11, "Zn 3d": 0.005}}, "structure": {"cell": {"a": 4.195, "c": 13.821}, "sites": [["Pd", "6c", 0, 0, 0.3977], ["Zn", "3a", 0, 0, 0], ["Zn", "6c", 0, 0, 0.2013]], "relaxed_in": "r²SCAN", "starting_structure": "a calculated one from the Alexandria database"}, "ground_state": {"method": "r²SCAN", "program": "our DFT code", "energy_above_hull_meV_per_atom": 39, "magnetic_order": "none"}, "notes_on_the_results": {"notes": ["Within 1.5 eV of the Fermi level the density of states, per eV and atom and averaged over about 0.1 eV, is highest (0.58) at the lower end of that range. Within 1.5 eV of the Fermi level it is lowest (0.17) at +0.25 eV.", "The rest of the states lies in shells that aren't named, such as most elements' outer s, or in no orbital, as between the atoms. At the Fermi level it is so large that the named shells are a poor description. Most metals' empty p shells aren't projected on, so their neighbours' counts and shares take in part of that weight."]}, "run_times": {"this_property": ["Our DFT code, r²SCAN single point with density of states (5 atoms, 10×10×10 k-mesh, 19×19×19 k-mesh for the density of states): 12 s on 16 vCPUs (AMD EPYC)."]}}